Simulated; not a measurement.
{"formula": "CaPdCuAs2", "space_group": "I-4m2", "property": "electric field gradients and quadrupole couplings", "method": {"name": "r²SCAN", "program": "dft", "known_error": "In our tests on 74 crystals, 83 quadrupole couplings of various elements lay typically 10% from the measured ones, and within 25% four times in five, though small ones can be far off."}, "notes": ["The gradients are for atoms at rest. Vzz is the tensor's principal value of largest size. A coupling is the size of eQVzz/h, for the isotope's tabulated quadrupole moment Q (Stone, IAEA, INDC(NDS)-0833, 2021)."], "caution": "Some of these results are doubtful; see the notes after them.", "structure": {"cell": {"a": 4.18, "c": 10.459}, "sites": [["Ca", "2a", 0, 0, 0], ["Pd", "2c", 0, 0.5, 0.25], ["Cu", "2d", 0, 0.5, 0.75], ["As", "4e", 0, 0, 0.3813]], "relaxed_in": "r²SCAN", "starting_structure": "a calculated one from the Alexandria database"}, "values": {"sites": {"Ca": {"Vzz_1e21_V_per_m2": -0.4, "asymmetry": 0.0, "isotope": "43Ca", "quadrupole_coupling_size_MHz": 0.394, "highest_NQR_line_MHz": 0.084}, "Pd": {"Vzz_1e21_V_per_m2": null}, "Cu": {"Vzz_1e21_V_per_m2": -0.05, "asymmetry": 0.0, "Vzz_axis": "along c", "isotope": "63Cu", "quadrupole_coupling_size_MHz": 0.245, "highest_NQR_line_MHz": 0.122}, "As": {"Vzz_1e21_V_per_m2": 16.1, "asymmetry": 0.09, "isotope": "75As", "quadrupole_coupling_size_MHz": 121, "highest_NQR_line_MHz": 60.6}}}, "ground_state": {"method": "r²SCAN", "program": "dft", "energy_above_hull_meV_per_atom": 40, "magnetic_order": "none"}, "notes_on_the_results": {"notes": ["In 10²¹ V/m², Vzz comes out as −0.31 (asymmetry 0.00) at Pd. That isn't given as a value, since it's what is left of large parts that cancel, on which our codes have disagreed.", "At Cu, a coarser mesh of k-points changes the gradient by 37%.", "By Löwdin's projections, Cu's d orbitals hold 9.76 electrons, and dxy + dx²−y² − (dxz + dyz)/2 − dz² is +0.01, with z along the axis of Vzz. These counts move charge from anions to cations, so they compare only between sites with like neighbours, and to about 0.03 electron. A positive imbalance makes Vzz more positive, but uneven p orbitals, which aren't counted, often outweigh it.", "At Ca and As, a coarser mesh of k-points may change the gradient by up to a quarter, or by 0.04 × 10²¹ V/m² where it is small."]}, "run_times": {"this_property": ["r²SCAN single point with electric field gradients, 2 runs (5 atoms): 30 s (2,025 k-points) and 56 s (4,608 k-points) on 4 vCPUs (AMD EPYC).", "r²SCAN single point (5 atoms, 972 k-points): 23 s on 4 vCPUs (AMD EPYC).", "Together these used 7.3 vCPU-minutes."]}}